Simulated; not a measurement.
{"formula": "BaTb2S4", "space_group": "Pnma", "property": "point defect", "of": {"defect": "F on S's site", "site": ["S", "4c", 0.4791, 0.25, 0.2827]}, "method": {"name": "HSE06 supercell at one k-point, with the atoms held where r²SCAN+rVV10 left them after a search in PBEsol, and corrected for its size", "program": "VASP 6.6.1, with our DFT code for the band gap and the permittivities, and pydefect 0.10.1 for the correction"}, "notes": ["Charges from +1 to −1 were calculated, in a supercell of 84 atoms whose images lie 12.1 Å apart. There, at one mean-value k-point, away from Γ, VASP relaxed twelve defect structures with PBEsol, and then, with r²SCAN+rVV10, the best at each charge that the defect held. A relaxation stops, often at its first step in the second functional, once it is predicted to gain under 4 meV more in the first or 8 meV in the second, and that gain is counted. One that runs out of steps may have up to 50 meV left. The size correction (after Kumagai and Oba) uses a static permittivity of 13.7 to 15.5 by axis. Of three sites it is on the one that is lowest at a charge of +1, by 0.17 and 0.42 eV in PBEsol. Its other charges were started only there, and on another site its levels may differ. Of the four sites that S has, only three were calculated.", "Only the nearest neighbours are listed, so longer bonds may be left out.", "The remaining notes are on the crystal's structure and ground state.", "Tb is calculated as trivalent, with its 4f electrons held in the core, so their moment and levels are left out. Its PAW file is pslibrary's, regenerated with an added f projector that was set by agreement with VASP.", "The gap in r²SCAN+rVV10 is usually too narrow, but the 4f levels that are left out, above all Pr's and Tb's, can really lie inside a wide gap, and make the real one narrower still."], "caution": "Some of these results are doubtful; see the notes after them.", "structure": {"cell": {"a": 12.22, "b": 4.044, "c": 14.525}, "sites": [["Ba", "4c", 0.2432, 0.25, 0.1614], ["Tb", "4c", 0.0697, 0.25, 0.392], ["Tb", "4c", 0.0781, 0.25, 0.8979], ["S", "4c", 0.0808, 0.25, 0.5781], ["S", "4c", 0.2916, 0.25, 0.8345], ["S", "4c", 0.3737, 0.25, 0.5229], ["S", "4c", 0.4791, 0.25, 0.2827]], "relaxed_in": "r²SCAN+rVV10", "starting_structure": "a calculated one from the Materials Project"}, "values": {"host_band_gap_eV": 2.58, "stable_charges": [1, 0], "transition_levels": [{"charges": "+1/0", "above_valence_band_eV": 2.55, "below_conduction_band_eV": 0.03, "kind": "shallow donor"}]}, "ground_state": {"method": "r²SCAN+rVV10", "program": "our DFT code", "energy_above_hull_meV_per_atom": 0, "magnetic_order_without_4f_moments": "none"}, "notes_on_the_results": {"notes": ["VASP then ran HSE06 on two of the defect's structures and on the perfect cell, with the atoms held. Those are the states that were stable in r²SCAN or might become so, and the hybrid hasn't tested any other charge. The valence-band top is the perfect cell's highest level, moved by r²SCAN's step from its k-point to the true top, and the gap of 2.6 eV is HSE06's by our DFT code. The 4f electrons of Tb are held in the core, so any band edge, level or trapping that they would bring is left out.", "As the Fermi level rises through the gap, the defect's charge goes from +1 to 0. (+1/0) is shallow: no deeper state of its electron was found, and a hydrogen-like model with a calculated band mass of 0.49 free-electron masses binds it by roughly 0.032 eV. No negative state was found to be stable in the gap.", "Counting from the valence-band top, the study from r²SCAN+rVV10's energies, in the same gap, has (+1/0) shallow, about 0.032 eV from the conduction-band bottom by a hydrogen-like model.", "At a charge of +1, it has 2 Tb at 2.29 Å, where S had 3 Tb at 2.72 to 2.77 Å and 2 Ba at 3.33 to 3.38 Å (of which 2 Ba are now 3.54 to 3.63 Å away and 1 Tb is now 3.66 Å away), and lies 0.6 Å off the site.", "In HSE06 some of the charge is in a band at a charge of 0, so that state is left out.", "At a charge of −1 the extra electrons spread widely from each of the search's usual starting structures that settled in PBEsol, whose conduction band lies too low. So four distorted starting structures were relaxed again at a k-point where that band lies 0.69 eV higher. None gave a settled structure with those electrons localised in the gap. A DX centre isn't ruled out.", "These further numbers aren't settled. A state at a charge of 0 isn't counted, since some of the charge is in a band. If it is counted, then by HSE06's own states, at +1 and 0, (+1/0) lies 0.13 eV inside the conduction band. The energy of so spread an electron depends on the cell. At its one k-point, the perfect crystal's lowest empty level lies 0.29 eV above the conduction-band bottom, and the electron gains up to 0.06 eV by exchange with itself.", "A shallow level's depth isn't the hybrid's own, since the model takes its mass and permittivity from the study in r²SCAN. HSE06 often makes so wide a gap too narrow, by a few tenths of an eV or, in the widest, by over 2 eV, so levels may lie further from one edge or both than is given, and one just inside the true gap may be missed."], "on_the_method": {"known_error": "Twenty donors' levels were 0.13 eV from measured ones on average, but the eight deeper than 0.1 eV were 0.3 off and the worst 1.2."}}, "run_times": {"this_property": ["Our DFT code, r²SCAN single point (28 atoms, 12 k-points): 29 s on 4 vCPUs (Intel Xeon).", "Our DFT code, r²SCAN single point (28 atoms, 81 k-points): 12 s on 16 vCPUs (Intel Xeon).", "Our DFT code, r²SCAN single point with band energies (28 atoms, 12 k-points, bands at 45 k-points): 22 s on 16 vCPUs (Intel Xeon).", "Our DFT code, r²SCAN single point with band energies, 2 runs (28 atoms, bands at 4 k-points): 35 s (24 k-points) and 40 s (12 k-points) on 4 vCPUs (Intel Xeon).", "Our DFT code, HSE06 single point (28 atoms, 12 k-points): 2.6 min on 32 vCPUs (Intel Xeon).", "Our DFT code, r²SCAN DFPT Γ-point phonons, permittivity and Born charges with their ground state (28 atoms, 24 k-points, 160-point k-mesh for the field's response in a reduced basis): 34 min on 16 vCPUs (Intel Xeon).", "pydefect, finite-size charge corrections, 12 runs: 2 to 3 s each on 4 vCPUs (AMD EPYC), summing to 30 s.", "Its runs, timed or not, include those on the perfect crystal, and the semilocal search for the defect's structures."]}}